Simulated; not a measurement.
{"formula": "Ba2RhTiO6", "space_group": "Fm-3m", "property": "plasma frequency and Fermi velocity", "method": {"name": "r²SCAN", "program": "The DFT code and BoltzTraP2 26.3.1", "known_error": "In our tests on 28 metals, its plasma frequencies missed the measured ones by 13% in the median and were mostly too high, most of all in the magnets Fe and FeSn, at 1.7 and 2.6 times the measured."}, "notes": ["BoltzTraP2 interpolated the bands from 145 irreducible k-points. The sums over the Fermi surface are at 300 K, without spin–orbit coupling. The plasma frequency is Drude's, unscreened. All electrons are taken to have one mean free path λ, which isn't calculated. Correlations that make electrons heavier are left out.", "These are the figures of the magnetic order that is given, and can change much with that order.", "The remaining notes are on the crystal's structure and ground state.", "Without a U, r²SCAN can turn an insulating oxide or halide with moments into a metal.", "r²SCAN can give a metal moments that are too large, or that the real one lacks, and can choose the wrong order."], "caution": "The crystal's structure or ground state is in some doubt; see the notes after the results.", "structure": {"cell": {"a": 7.989}, "sites": [["Ba", "8c", 0.25, 0.25, 0.25], ["Rh", "4a", 0, 0, 0], ["Ti", "4b", 0.5, 0.5, 0.5], ["O", "24e", 0.2526, 0, 0]], "relaxed_in": "r²SCAN", "starting_structure": "a calculated one from the Alexandria database"}, "values": {"plasma_frequency_eV": 1.95, "rms_fermi_velocity_1e5_m_per_s": 2.34, "resistivity_times_mean_free_path_1e-16_ohm_m2": 31.2, "spin_polarisation_of_current_percent": -100}, "ground_state": {"method": "r²SCAN", "program": "dft", "energy_above_hull_meV_per_atom": 12, "magnetic_order": "ferromagnetic"}, "notes_on_the_results": {"notes": ["The mean plasma frequency is 0.01 eV for the majority spin and 1.95 eV for the minority spin, which add in squares. In these sums the two spins have 0.00 and 0.34 states per eV and atom. With one relaxation time, the current's spin polarisation is 100%, in favour of the minority spin.", "The remaining notes are on the crystal's structure and ground state.", "The Rh ions lie on a symmetry axis and, by a rough count from the net moment, may have their d level partly filled. Uniform strains that split it led to no clearly lower state, but no run started from a Jahn–Teller distortion that alternates from ion to ion. So r²SCAN could have missed a gap that needs such a distortion, or an order of the orbitals or charges.", "The ground state leaves out spin–orbit coupling, which is strong on Rh, and can change or remove the moments, and with them the order and any gap."]}, "run_times": {"this_property": ["r²SCAN single point with band energies, 5 runs (10 atoms, 1,024 k-points, spin-polarised): from 8 s (bands at 29 k-points) to 21 s (bands at 320 k-points) on 16 vCPUs, summing to 68 s.", "BoltzTraP2, band interpolation and Boltzmann transport, 3 runs (10 atoms, 5 bands): from 4 s (29 irreducible k-points) to 5 s (145 irreducible k-points) on 4 vCPUs (AMD EPYC), summing to 14 s.", "Together these used 19 vCPU-minutes."]}}